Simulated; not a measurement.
{"formula": "ZrO2", "space_group": "P4_2/nmc", "property": "the electronic and static permittivities, Born charges and optical vibrations at Γ", "method": {"name": "the dielectric response, starting from the crystal as relaxed in r²SCAN+D3", "program": "our DFT code", "run_in": "r²SCAN+D3", "as_run": ["Our DFT code calculated the response to a field and the vibrations at Γ by perturbation theory in r²SCAN+D3, for the relaxed crystal."], "by_quantity": ["birefringence: r²SCAN+D3, of the electrons alone, at long wavelengths; in size", "refractive index: r²SCAN+D3, of the electrons alone, at long wavelengths"], "in_general": "Perturbation theory gives the electronic permittivity and, except in most magnets, the Born charges. Where it can't take the ground state's functional, another stands in. Harmonic vibrations give the ions' part. Against measurements, r²SCAN's electronic permittivity was typically 5% off (HSE06's 2%), at worst 31% high or 66% low, and the top frequency 3%. Across 120 crystals, r²SCAN's static permittivity was typically 4% off below 20, and 21% above. Our DFT code gives the electrons' response and force constants. A repeat uses VASP. Our own scripts take slopes where runs give only forces or Berry phases, impose symmetry and sum rules, find the modes, and apply Gonze and Lee's formulas."}, "notes": ["Our DFT code calculated the response to a field and the vibrations at Γ by perturbation theory in r²SCAN+D3, for the relaxed crystal."], "structure": {"origin_choice": 2, "cell": {"a": 3.593, "c": 5.202}, "sites": [["Zr", "2a", 0.75, 0.25, 0.75], ["O", "4d", 0.25, 0.25, 0.0509]], "relaxed_in": "r²SCAN+D3", "starting_structure": "a calculated one from the Materials Project"}, "values": {"electronic_permittivity": 5.09, "static_permittivity": 49.1, "refractive_index": 2.255, "birefringence": 0.124, "lowest_optical_vibration_at_Γ_in_cm⁻¹": 114, "highest_vibration_at_Γ_without_the_longitudinal_shift_in_cm⁻¹": 656, "highest_vibration_at_Γ_with_the_longitudinal_shift_in_cm⁻¹": 746}, "notes_on_the_results": {"notes": ["Electronic permittivity ε∞, with the ions held: 5.27 in the plane of a and b and 4.72 along c, with a mean of 5.09. Well below the gap and above the vibrations, the mean gives a refractive index of 2.255, and the birefringence is 0.124, with the lower index for a field along c.", "Born charges in e, as means over directions: Zr +5.45, O −2.73 (principal values −3.63, −2.46 and −2.09).", "Static permittivity, with the ions free and the cell held: 64.5 in the plane of a and b and 18.1 along c, with a mean of 49.1. Of the 44.0 that the ions add to the mean, 34.5 comes from the vibration at 114 cm⁻¹ (kinetic energy 86% O and 14% Zr), 5.01 from that at 441 cm⁻¹ (88% O and 12% Zr) and 4.46 from that at 335 cm⁻¹ (74% O and 26% Zr). The polar vibrations' mean frequency, weighted by what each adds and taken over inverse squares, is 127 cm⁻¹.", "Optical vibrations at Γ, without the longitudinal shift, in cm⁻¹: 114* (×2), 139 (×2), 294, 309, 335*, 441* (×2), 449 (×2), 603, 649 (×2), 656. Those marked * are infrared-active. The lowest one's kinetic energy is 86% O and 14% Zr, and the highest one's 100% O. With the field that a long polar wave brings, the highest frequency in any direction is 746 cm⁻¹, and that vibration's kinetic energy is 78% O and 22% Zr."]}, "run_times": {"this_calculation": ["Our DFT code, r²SCAN+D3 DFPT Γ-point phonons, permittivity and Born charges with their ground state (6 atoms, 150 k-points, 600-point k-mesh for the field's response in a reduced basis): 61 s on 4 vCPUs (AMD EPYC)."]}}